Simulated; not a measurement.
{"formula": "Sr2NbN3", "space_group": "C2/c", "property": "point defect", "of": {"defect": "Li on Sr's site", "site": ["Sr", "8f", 0.2414, 0.2017, 0.8578]}, "method": {"name": "DD-RSH-CAM supercell at one k-point, with the atoms held where r²SCAN left them after a search in PBEsol, and corrected for its size", "program": "VASP 6.6.1, with our DFT code for the band gap and the permittivities, and pydefect 0.10.1 for the correction", "known_error": "Four deep acceptors' levels were 0.4 to 1.2 eV deeper than measured."}, "notes": ["VASP then ran DD-RSH-CAM on six of the defect's structures and on the perfect cell, with the atoms held. Those are the states that were stable in r²SCAN or might become so, and the hybrid hasn't tested any other charge. The valence-band top is the perfect cell's highest level, moved by r²SCAN's step from its k-point to the true top, and the gap of 3.9 eV is DD-RSH-CAM's by our DFT code. DD-RSH-CAM's share of exact exchange falls from 100% at short range to 18% at long range, which is the inverse of the crystal's electronic permittivity, and is half way between at 0.4 Å. Where a band edge is made of d levels whose shell isn't full, DD-RSH-CAM's gap can be far too wide: by 1 to 3 eV in the monoxides from MnO to NiO (Liu et al., 2020, J. Phys.: Condens. Matter 32, 015502). In our tests it is 0.7 eV too wide in TiO₂, whose shell is empty, and in LiCoO₂, whose cobalt has no moment, it is 6.5 eV where HSE06 gives 4.2.", "This Li has no valence electron left to give once the defect's charge is −1, so at +3 the further holes are on the host's atoms. Only the nearest neighbours are listed, so longer bonds may be left out.", "The remaining notes are on the crystal's structure and ground state.", "The gap in r²SCAN is typically 20 to 30% too narrow, by our tests."], "caution": "Some of these results are doubtful; see the notes after them.", "values": {"host_band_gap_eV": 3.88, "stable_charges": null, "transition_levels": [{"charges": "+3/+2", "above_valence_band_eV": 0.25, "below_conduction_band_eV": 3.63}, {"charges": "+2/0", "above_valence_band_eV": null, "below_conduction_band_eV": null}, {"charges": "0/-1", "above_valence_band_eV": 0.95, "below_conduction_band_eV": 2.93}]}, "structure": {"cell": {"a": 6.022, "b": 11.237, "c": 12.567, "beta": 92.53}, "sites": [["Sr", "8f", 0.2301, 0.1157, 0.4227], ["Sr", "8f", 0.2414, 0.2017, 0.8578], ["Nb", "8f", 0.2333, 0.4987, 0.3368], ["N", "4e", 0, 0.5874, 0.25], ["N", "4e", 0, 0.998, 0.25], ["N", "8f", 0.1669, 0.338, 0.3749], ["N", "8f", 0.2097, 0.0929, 0.0406]], "relaxed_in": "r²SCAN", "starting_structure": "a calculated one from the Materials Project"}, "ground_state": {"method": "r²SCAN", "program": "our DFT code", "energy_above_hull_meV_per_atom": 0, "magnetic_order": "none"}, "notes_on_the_results": {"notes": ["Charges from +3 to −1 were calculated, in a supercell of 72 atoms whose images lie 10.6 Å apart. There, at one mean-value k-point, away from Γ, VASP relaxed 17 defect structures with PBEsol, and then, with r²SCAN, the best at each charge that the defect held. A relaxation stops, often at its first step in the second functional, once it is predicted to gain under 4 meV more in the first or 8 meV in the second, and that gain is counted. One that runs out of steps may have up to 50 meV left. The size correction (after Kumagai and Oba) uses a static permittivity of 13.2 to 16.3 by axis. Of two sites it is on the one that is lowest at a charge of −1, by 0.30 eV in PBEsol. Its other charges were started only there, and on another site its levels may differ.", "The study in r²SCAN has these doubts. The closed shell at a charge of +1 came out unstable beside a stable open one, from whose structure it wasn't started. So a lower form or spin of it may have been missed, and its energy and levels aren't settled. The hybrid ran only on its structures, so a level beside a charge of +1 isn't settled here either.", "As the Fermi level rises through the gap, the defect's charge seems to go from +3 to +2, then 0, then −1. (+3/+2) lies 0.25 eV above the valence-band top and 3.63 eV below the conduction-band bottom. (+2/0) isn't settled, and came out 0.92 eV above the valence-band top and 2.96 eV below the conduction-band bottom. It takes more than one electron at once (negative U), and there the charge +1 lies 0.54 eV higher. (0/−1) lies 0.95 eV above the valence-band top and 2.93 eV below the conduction-band bottom.", "Counting from the valence-band top, the study from r²SCAN's energies, in HSE06's gap of 3.4 eV, has (+3/+2) at 0.11 eV; (+2/0) at 0.53 eV; (0/−1) at 0.55 eV. That puts (+3/+2) 3.25 eV, (+2/0) 2.83 eV and (0/−1) 2.81 eV below HSE06's conduction-band bottom. That study's energy at a charge of 0 isn't plain r²SCAN's, whose self-interaction tends to spread a carrier. The trapped hole's energy is taken from its orbital, as calculated in the same structure without that carrier. Not all of that study's levels are settled.", "At a charge of −1, it has 3 N at 2.08 to 2.41 Å, where Sr had 6 N at 2.60 to 3.06 Å (of which 3 N are now 3.72 to 3.81 Å away), and lies 0.9 Å off the site. At a charge of 0, with one unpaired electron and 49% of the atoms' spin on one N, it has 3 N at 2.06 to 2.36 Å, where Sr had 6 N at 2.60 to 3.06 Å (of which 3 N are now 3.69 to 3.85 Å away), and lies 0.9 Å off the site. At a charge of +2, with one unpaired electron and 76% of the atoms' spin on two N, it has 3 N at 2.04 to 2.16 Å, where Sr had 6 N at 2.60 to 3.06 Å (of which 3 N are now 3.75 to 3.91 Å away), and lies 0.9 Å off the site, and one N atom has moved 2.0 Å towards the defect's site, and two N have formed a bond of 1.37 Å. At a charge of +3, it has 3 N at 2.01 to 2.08 Å, where Sr had 6 N at 2.60 to 3.06 Å (of which 3 N are now 3.65 to 3.97 Å away), and lies 0.9 Å off the site, and one N atom has moved 2.0 Å towards the defect's site, and two N have formed a bond of 1.29 Å.", "At a charge of +3, DD-RSH-CAM leaves a force of 2.4 eV/Å, net of any in the perfect cell, on an atom, so that state might gain up to some tenths of an eV by relaxing. With self-interaction taken out, the study in r²SCAN traps a hole 0.55 eV from the valence-band top, at a charge of 0. Methods can differ by half an eV or more on such a carrier, even on one structure.", "That near the valence-band top, and at so high a charge, (+3/+2) may not lie in the gap at all, given the error of the correction for the cell's size.", "The remaining notes are on the crystal's structure and ground state.", "Learned potentials relaxed some other structures of this formula and put them higher, and DFT didn't calculate them, so one may still be lower."]}, "run_times": {"this_property": ["Our DFT code, r²SCAN DFPT permittivity and Born charges with their ground state (24 atoms, 40 k-points, further k-points of its own for the field's response): 37 s on 16 vCPUs (AMD EPYC).", "Our DFT code, RPA@r²SCAN dielectric matrix at one q-point with its ground state (24 atoms, 3 k-points, 1,772 empty bands, 150 eV screening cutoff): 67 s on 16 vCPUs (AMD EPYC).", "Our DFT code, DD-RSH-CAM single point (24 atoms, 24 k-points): 4.0 min on 16 vCPUs (AMD EPYC).", "Our DFT code, DD-RSH-CAM's screened stand-in single point with band energies (24 atoms, 24 k-points, bands at 6 k-points): 5.7 min on 16 vCPUs (AMD EPYC).", "Our DFT code, r²SCAN single point (24 atoms, 24 k-points): 12 s on 4 vCPUs (AMD EPYC).", "Our DFT code, HSE06 single point with band energies (24 atoms, 24 k-points, bands at 6 k-points): 3.8 min on 16 vCPUs (AMD EPYC).", "Our DFT code, r²SCAN single point with band energies (24 atoms, 50 k-points, bands at 4 k-points): 10 s on 16 vCPUs (AMD EPYC).", "Our DFT code, r²SCAN DFPT Γ-point phonons, permittivity and Born charges with their ground state (24 atoms, 40 k-points, further k-points of its own for the field's response): 2.0 min on 16 vCPUs (AMD EPYC).", "pydefect, finite-size charge corrections, 30 runs: 2 to 5 s each on 4 vCPUs (AMD EPYC), summing to 83 s.", "Its runs, timed or not, include those on the perfect crystal, and the semilocal search for the defect's structures."]}}